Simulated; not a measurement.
{"formula": "MgCdO2", "space_group": "Cm", "property": "band gap under pressure", "method": {"name": "r²SCAN, from cells of slightly less and more volume with the shape and atoms relaxed, at 0 K", "program": "dft", "known_error": "In our tests of r²SCAN on nine mostly stiff crystals without moments, the gap's dE/d ln V was on average 1.0 eV from the measured one and its dE/dP 7 meV per GPa, though a soft crystal's error per GPa can be many times that."}, "notes": ["The remaining notes are on the crystal's structure and ground state.", "The gap of an oxide of Zn, Cd, In or tetravalent Sn in r²SCAN is often half the real one."], "caution": "The crystal's structure or ground state is in some doubt; see the notes after the results.", "structure": {"cell": {"a": 11.229, "b": 3.363, "c": 5.952, "beta": 99.67}, "sites": [["Mg", "2a", 0, 0, 0], ["Mg", "2a", 0.2581, 0, 0.7583], ["Cd", "2a", 0.5074, 0, 0.5137], ["Cd", "2a", 0.7488, 0, 0.2342], ["O", "2a", 0.0811, 0, 0.7308], ["O", "2a", 0.3088, 0, 0.4593], ["O", "2a", 0.549, 0, 0.1668], ["O", "2a", 0.8222, 0, 0.9148]], "relaxed_in": "r²SCAN", "starting_structure": "a calculated one from the Alexandria database"}, "values": {"gap_slope_with_pressure_meV_per_GPa": 13.3, "gap_slope_with_log_volume_eV": -1.51, "least_direct_gap_slope_with_log_volume_eV": -1.51, "hydrostatic_bulk_modulus_GPa": 113}, "ground_state": {"method": "r²SCAN", "program": "dft", "energy_above_hull_meV_per_atom": 121, "band_gap_eV": 1.46, "magnetic_order": "none"}, "notes_on_the_results": {"notes": ["With 2% less and more volume (steps of 0.02 in ln V), and the shape and atoms relaxed, the pressure changes by +2.36 and −2.18 GPa, which is a bulk modulus of 113 GPa. Each 1% of volume changes a by 0.34%, b by 0.38% and c by 0.28%, and the angles too.", "The r²SCAN gap changes by +30 meV when squeezed and by −30 meV when stretched, so dE/d ln V is −1.51 eV and dE/dP is 13.3 meV per GPa.", "The gap stays direct, so the least direct gap has nearly the same slope.", "The remaining notes are on the crystal's structure and ground state.", "Another structure of this formula, one from OQMD in space group R-3m, lies 62 meV per atom below the crystal."]}, "run_times": {"this_property": ["r²SCAN relaxation in a fixed cell, 9 runs (8 atoms, 384 k-points): from 8 s (2 steps) to 20 s (4 steps) on 16 vCPUs (AMD EPYC), summing to 2.4 min.", "r²SCAN single point with band energies, 3 runs (8 atoms, 80 k-points): from 14 s (bands at 64 k-points) to 16 s (bands at 85 k-points) on 4 vCPUs (AMD EPYC), summing to 44 s.", "Together these used 41 vCPU-minutes."]}}